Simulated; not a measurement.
{"formula": "Nb2ZnIn", "space_group": "P4/mmm", "property": "optical response and colour of a metal", "method": {"name": "r²SCAN", "program": "dft", "known_error": "In our tests on 21 metals, its reflectance near 633 nm missed the measured one by 4 percentage points in the median, but by 19 to 28 in copper, TiN and AuAl₂, and in an earlier test by 38 in VN."}, "notes": ["The spectrum is that of independent particles, without local fields or spin–orbit coupling. The free electrons' damping isn't calculated, but taken as 0.1 eV. The transitions between bands are smeared by 0.1 eV, and their lifetimes, which would smooth peaks and dips, are left out.", "A reflectance is a flat surface's at normal incidence, and the colour is that of its mirror reflection in daylight. They and ε are means over polarisations. The film is free-standing and has that mean ε, and the sunlight is AM1.5G. The sphere is far smaller than the wavelength, and a value for a range is a mean over photon energy. The dip is the lowest clear local minimum from 390 to 750 nm, and its place is only rough.", "The lowest plasmon is taken as the first energy at which ε₁ rises through zero with an ε₂ under 2, or under 5 if that zero is sharp. The strongest peak of energy loss can lie far higher. Over 8 eV ε₁ often grazes zero, so the plasmon can be many eV wide, and another zero could have counted. Its energy hasn't been tested against measurement."], "structure": {"cell": {"a": 3.998, "c": 4.425}, "sites": [["Nb", "2e", 0, 0.5, 0.5], ["Zn", "1a", 0, 0, 0], ["In", "1c", 0.5, 0.5, 0]], "relaxed_in": "r²SCAN", "starting_structure": "a calculated one from the Alexandria database"}, "values": {"unscreened_plasma_energy_of_free_electrons_eV": 5.18, "least_unscreened_plasma_energy_over_polarisations_eV": 3.85, "polarisation_of_plasmon_and_onset": "across c", "lowest_plasmon_eV": 15.92, "interband_onset_eV": null, "reflectance_percent": {"450 nm": 50, "550 nm": 49, "633 nm": 50, "650 nm": 51}, "permittivity_at_633_nm": {"ε1": 2.5, "ε2": 19}, "dip_in_reflectance": {"wavelength_nm": 560, "reflectance_percent": 49}, "interband_ε2": {"0.5 eV": 45, "0.75 eV": 51, "1 eV": 29, "1.25 eV": 21, "1.5 eV": 19, "2 eV": 18, "3 eV": 21, "5 eV": 10}, "colour_CIELAB": {"L*": 75, "a*": 1, "b*": -1, "C*": 2}, "sunlight_absorbed_by_an_opaque_piece_percent": 42, "daylight_through_a_10_nm_film_percent": 25, "width_of_hyperbolic_range_eV": 0.0, "absorption_of_a_small_sphere_in_water_um2_per_um3": {"400 to 700 nm": 12, "700 to 1350 nm": 6.0}, "mean_interband_ε2_from_800_to_2500_nm": 33}, "ground_state": {"method": "r²SCAN", "program": "dft", "energy_above_hull_meV_per_atom": 51, "magnetic_order": "none"}, "notes_on_the_results": {"notes": ["The free electrons' plasma energy is 5.18 eV (5.7 across c and 3.9 along c). The plasmon is given for light polarised across c, where the crystal conducts best. That polarisation's ε₁ first rises through zero at 1.81 eV, but with an ε₂ of 17 that is too damped to count as a plasmon. The lowest zero that is sharp, or has little loss, is the plasmon at 15.92 eV.", "Up to 8 eV, the mean ε₂ of the transitions between bands has local peaks of 55 at 0.6 eV and 13 at 6.5 eV. For light polarised across c, the ε₂ of the transitions between bands is already over 1 at 0.3 eV, the lowest energy that is looked at, so no onset is given. A clear window, in which it stays under 1 just above the plasmon, is looked for only where the plasmon lies under 5 eV.", "At 633 nm, depending on the polarisation, it reflects 47% across c and 55% along c, a contrast of 8 points.", "Between 0.5 and 5 eV, a small sphere of it in water absorbs with its most prominent peak at 4.39 eV, where its cross-section for each volume is 59 μm² per μm³ and ε is −2.9 + 6.4i for the polarisation that absorbs most. The sphere's plasmon needs ε₁ near −3.5 and a small ε₂.", "From 1.15 eV to 1.81 eV, ε₁ is negative for one polarisation and positive for another, and that is the widest of several such stretches. But to count as hyperbolic it has to be larger in size than ε₂ in both, and no such range is 0.05 eV wide. Within that stretch it comes nearest at 1.48 eV, where ε is −5.5 + 18i across c and 6.4 + 22i along c."]}, "run_times": {"this_property": ["r²SCAN single point with independent-particle optics (4 atoms, 810 k-points, 405-point k-mesh for the optics, 59 bands, k·p interpolation between the k-points): 37 s on 4 vCPUs (Intel Xeon)."]}}